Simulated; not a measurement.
{"formula": "FeNiGa", "space_group": "P3m1", "property": "electric field gradients and quadrupole couplings", "method": {"name": "r²SCAN", "program": "our DFT code", "known_error": "In our tests on 74 crystals, none a known magnet or with a U, 83 quadrupole couplings lay typically 10% from the measured ones, but small ones can be far off, and in four salts with nearly degenerate d orbitals Fe's Mössbauer splittings were mostly 1.6 to 3 times too large."}, "notes": ["The gradients are for atoms at rest. Vzz is the tensor's principal value of largest size. A coupling is the size of eQVzz/h, for the isotope's tabulated quadrupole moment Q (Stone, IAEA, INDC(NDS)-0833, 2021). A site's number counts its element's sites in the structure's order.", "The gradients are those of the magnetic state, whose order, uneven filling of the orbitals or slight distortion can give a site a gradient or an asymmetry that the structure's symmetry forbids. Where it makes a site's atoms differ, the largest is given. An NQR line leaves out the hyperfine field of that order, which would split it.", "The remaining notes are on the crystal's structure and ground state.", "r²SCAN puts the magnetic metals Cr, Fe and Co too low in energy beside many of their compounds, so one that has been made can seem unstable, most of all where that element is among its competing phases.", "r²SCAN can give a metal moments that are too large, or that the real one lacks, and can choose the wrong order."], "caution": "Some of these results are doubtful; see the notes after them.", "values": {"sites": {"Fe1": {"Vzz_1e21_V_per_m2": 1.41, "asymmetry": 0.0}, "Fe2": {"Vzz_1e21_V_per_m2": 2.25, "asymmetry": 0.0}, "Ni1": {"Vzz_1e21_V_per_m2": -0.74, "asymmetry": 0.0, "isotope": "61Ni", "quadrupole_coupling_size_MHz": 2.89, "highest_NQR_line_MHz": 1.45}, "Ni2": {"Vzz_1e21_V_per_m2": 0.81, "asymmetry": 0.0, "isotope": "61Ni", "quadrupole_coupling_size_MHz": 3.17, "highest_NQR_line_MHz": 1.59}, "Ga1": {"Vzz_1e21_V_per_m2": -0.3, "asymmetry": 0.0, "Vzz_axis": "along c (towards a neighbouring Fe)", "isotope": "69Ga", "quadrupole_coupling_size_MHz": 1.24, "highest_NQR_line_MHz": 0.622}, "Ga2": {"Vzz_1e21_V_per_m2": 2.26, "asymmetry": 0.0, "Vzz_axis": "along c (towards a neighbouring Ni)", "isotope": "69Ga", "quadrupole_coupling_size_MHz": 9.36, "highest_NQR_line_MHz": 4.68}}}, "structure": {"cell": {"a": 4.049, "c": 5.023}, "sites": [["Fe", "1a", 0, 0, 0], ["Fe", "1b", "1/3", "2/3", 0.1626], ["Ni", "1a", 0, 0, 0.4982], ["Ni", "1c", "2/3", "1/3", 0.8181], ["Ga", "1b", "1/3", "2/3", 0.6741], ["Ga", "1c", "2/3", "1/3", 0.3125]], "relaxed_in": "r²SCAN", "starting_structure": "a calculated one from the Alexandria database"}, "ground_state": {"method": "r²SCAN", "program": "our DFT code", "energy_above_hull_meV_per_atom": 43, "magnetic_order": "ferromagnetic", "kind_of_order_is_decided_in_this_method": false}, "notes_on_the_results": {"notes": ["By Löwdin's projections, Ga1's p orbital along the axis of Vzz holds 0.90 electrons, and the two across it 0.93 each on average; Ga2's p orbital along the axis of Vzz holds 0.89 electrons, and the two across it 0.92 each on average. These counts move charge from anions to cations, so they compare only between sites with like neighbours, and to about 0.03 electron. In our tests an imbalance of under 0.2 electron followed the gradient poorly.", "The gradient at Ni1 and Ni2 is less sure than the known error says. In our repeats of gradients over 0.3 × 10²¹ V/m² that passed our other checks, our DFT code's and VASP's sizes differed by over a quarter at 17 of 48 sites of Ni and 12 of 44 of Ir, against 4% of all others.", "At Fe1, Fe2, Ni1 and Ni2, a coarser mesh of k-points may change the gradient by up to a quarter, or by 0.04 × 10²¹ V/m² where it is small.", "The remaining notes are on the crystal's structure and ground state.", "The magnetic order is undecided, since the lowest states are too close to rank with confidence."]}, "run_times": {"this_property": ["Our DFT code, r²SCAN single point with electric field gradients, 2 runs (6 atoms, spin-polarised): 66 s (3,159 k-points) and 1.9 min (6,174 k-points) on 16 vCPUs (AMD EPYC).", "Our DFT code, r²SCAN single point (6 atoms, 1,152 k-points, spin-polarised): 1.9 min on 4 vCPUs (AMD EPYC).", "Together these used 56 vCPU-minutes."]}}